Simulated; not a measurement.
{"formula": "Au2AlSn", "space_group": "P2_1/m", "property": "relaxed structure and formation energy", "method": {"name": "r²SCAN", "program": "our DFT code", "known_error": "On alloys and other crystals with few anions or none in our tests, it missed measured formation enthalpies by 0.05 eV per atom and volumes by 1.5% on average. Its competing phases and elements may have used any of our builds. Put on one zero, their energies agreed within 0.13 meV per atom in nine of ten, but about one magnetic run in fifty ended in another state."}, "notes": ["A learned potential took the relaxation's first steps, and DFT finished it. No distortion of lower symmetry was looked for, except any that an order of spins or orbitals brings, so the crystal may be unstable against one.", "The values with spin–orbit coupling rest on a further run, with no atom moved. All the others leave it out. In our tests on six compounds, our DFT code and VASP differed by 0.01 eV per atom on average in the coupling's effect on the formation energy.", "The hull is built from a list of measured and predicted phases of these elements, in the same method. Most of those were relaxed by a learned potential and then loosely by DFT, which in a few left the potential's cell as it was.", "In our tests the cohesive energies of 22 transition metals missed by 0.4 eV per atom on average, and a compound carries its elements' errors in proportion.", "The states at the Fermi level are averaged over about 0.1 eV.", "A label such as Au1 counts that element's sites, in the structure's order.", "The formation energy is relative to fcc Au, fcc Al and grey Sn.", "Our list of phases has no other structure of this formula, so none was compared.", "r²SCAN puts grey tin, the reference for Sn, about 0.1 eV per atom too far below white tin, the metal (against the real difference in Mehl et al., arXiv:2010.07168). So a metal's formation energy can be about 0.1 eV too high for each Sn atom, as our fit to measured intermetallics also finds, with a wide scatter. That changes its energy above the hull only where elemental Sn is a competing phase."], "structure": {"cell": {"a": 5.486, "b": 4.177, "c": 7.142, "beta": 108.63}, "sites": [["Au", "2e", 0.1808, 0.25, 0.2546], ["Au", "2e", 0.2035, 0.25, 0.8336], ["Al", "2e", 0.6961, 0.25, 0.9277], ["Sn", "2e", 0.7182, 0.25, 0.4289]], "relaxed_in": "r²SCAN", "before_relaxation": {"source": "a calculated one from the Alexandria database", "space_group": "P2_1/m", "cell": {"a": 5.554, "b": 4.216, "c": 7.25, "beta": 109.51}, "sites": [["Au", "2e", 0.1743, 0.25, 0.2504], ["Au", "2e", 0.2112, 0.25, 0.8314], ["Al", "2e", 0.7047, 0.25, 0.9275], ["Sn", "2e", 0.7164, 0.25, 0.4283]]}}, "values": {"formation_energy_eV_per_atom": -0.211, "energy_above_hull_meV_per_atom": 58, "cohesive_energy_eV_per_atom": 3.64, "band_gap_eV": 0.0, "states_at_fermi_level_per_eV_per_atom": 0.3, "unenhanced_sommerfeld_coefficient_mJ_per_K2_per_mol_of_atoms": 0.7, "density_g_per_cm3": 11.56, "volume_Å3_per_atom": 19.39, "magnetic_order": "none", "formation_energy_with_spin_orbit_eV_per_atom": -0.226, "band_gap_with_spin_orbit_eV": 0.0, "states_at_fermi_level_with_spin_orbit_per_eV_per_atom": 0.31, "dimensions_of_bonding": 3, "is_polar": false, "nearest_neighbours_Å": {"Au–Al": 2.57, "Au–Sn": 2.81}, "neighbours": {"Au1": "3 Al (2 at 2.66 and 1 at 2.92 Å), 4 Sn (1 at 2.81, 2 at 3.00 and 1 at 3.16 Å) and 3 Au (2 at 2.89 and 1 at 3.05 Å)", "Au2": "4 Al (1 at 2.57, 2 at 2.64 and 1 at 3.07 Å), 3 Au (2 at 2.89 and 1 at 3.05 Å) and 3 Sn (2 at 2.93 and 1 at 3.24 Å)", "Al": "7 Au at 2.57 to 3.07 Å", "Sn": "7 Au at 2.81 to 3.24 Å, 4 Al (2 at 3.51, 1 at 3.54 and 1 at 3.60 Å) and 4 Sn (2 at 3.56 and 2 at 3.60 Å)"}, "shortest_distances_of_other_pairs_Å": {"Al–Al": 3.39}, "lowest_mixture_of_other_formulas": [{"formula": "AuSn", "space_group": "P6_3/mmc", "share_of_atoms": 0.5, "formation_energy_eV_per_atom": -0.13, "structure_is_from": "the Materials Project"}, {"formula": "Au7Al4", "space_group": "P2_1/m", "share_of_atoms": 0.275, "formation_energy_eV_per_atom": -0.349, "structure_is_from": "our own calculations"}, {"formula": "AuAl2", "space_group": "Fm-3m", "share_of_atoms": 0.225, "formation_energy_eV_per_atom": -0.483, "structure_is_from": "the Materials Project"}], "energy_above_that_mixture_meV_per_atom": 58}, "notes_on_the_results": {"notes": ["No lower state came from starting with parallel spins."]}, "run_times": {"relaxation_and_ground_state": ["The learned potential PET-MAD, first guess at the structure, which DFT may not use (8 atoms): 12 s on 4 vCPUs (Intel Xeon).", "Our DFT code, r²SCAN single point, 4 runs (8 atoms): from 11 s (60 k-points, spin-polarised) to 18 s (210 k-points, spin-polarised, light settings) on 4 vCPUs (AMD EPYC), summing to 58 s.", "Our DFT code, r²SCAN single point (8 atoms, 560 k-points): 11 s on 16 vCPUs (AMD EPYC).", "Our DFT code, r²SCAN relaxation, 2 runs (8 atoms): 15 s (240 k-points, 7 steps) and 17 s (560 k-points, 5 steps) on 16 vCPUs (AMD EPYC).", "Our DFT code, r²SCAN single point with band energies (8 atoms, 294 k-points, bands at 370 k-points): 12 s on 16 vCPUs (AMD EPYC).", "Our DFT code, r²SCAN single point with density of states (8 atoms, 120 k-points, 960-point k-mesh for the density of states): 13 s on 16 vCPUs (AMD EPYC).", "Our DFT code, r²SCAN+SOC single point with density of states (8 atoms, 120 k-points, 960-point k-mesh for the density of states): 29 s on 16 vCPUs (AMD EPYC).", "Together these used 31 vCPU-minutes."]}}